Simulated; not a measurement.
{"formula": "Cs3LiU2Te6", "space_group": "C2/m", "property": "plasma frequency and Fermi velocity", "method": {"name": "r²SCAN+rVV10", "program": "The DFT code and BoltzTraP2 26.3.1", "known_error": "In our tests on 28 metals, its plasma frequencies missed the measured ones by 13% in the median and were mostly too high, most of all in the magnets Fe and FeSn, at 1.7 and 2.6 times the measured."}, "notes": ["BoltzTraP2 interpolated the bands from 999 irreducible k-points. The sums over the Fermi surface are at 300 K, without spin–orbit coupling. The plasma frequency is Drude's, unscreened. All electrons are taken to have one mean free path λ, which isn't calculated. Correlations that make electrons heavier are left out.", "In reality an actinide's 5f bands are much changed by spin–orbit coupling and by correlation, which are left out, so these figures are only a rough guide wherever those bands reach the Fermi level.", "These are the figures of the magnetic order that is given, and can change much with that order.", "The remaining notes are on the crystal's structure and ground state.", "A partly filled 5f shell has several states in r²SCAN, and a calculation can end in one that is up to 0.1 eV per atom above the lowest, with another gap and another ranking of the magnetic orders. In our tests, r²SCAN's volumes for metals with moments on uranium ran from 4% too small to 7% too large.", "DFT can miss strong correlation in the 5f bands of uranium, so the real states at the Fermi level may be quite different.", "r²SCAN+rVV10 can give a metal moments that are too large, or that the real one lacks, and can choose the wrong order."], "caution": "Some of these results are doubtful; see the notes after them.", "values": {"plasma_frequency_eV": 0.4, "rms_fermi_velocity_1e5_m_per_s": 1.18, "resistivity_times_mean_free_path_1e-16_ohm_m2": 400, "lowest_plasma_frequency_eV": 0.06, "highest_plasma_frequency_eV": 0.57, "resistivity_times_mean_free_path_along_best_axis_1e-16_ohm_m2": 196, "resistivity_times_mean_free_path_along_worst_axis_1e-16_ohm_m2": null, "spin_polarisation_of_current_percent": 100}, "structure": {"cell": {"a": 7.842, "b": 13.592, "c": 9.202, "beta": 106.29}, "sites": [["Cs", "2a", 0, 0, 0], ["Cs", "4g", 0, 0.341, 0], ["Li", "2d", 0, 0.5, 0.5], ["U", "4h", 0, 0.1671, 0.5], ["Te", "4i", 0.2202, 0, 0.6863], ["Te", "8j", 0.2361, 0.3271, 0.6921]], "relaxed_in": "r²SCAN+rVV10", "starting_structure": "a calculated one from the Alexandria database"}, "ground_state": {"method": "r²SCAN+rVV10", "program": "dft", "energy_above_hull_meV_per_atom": 27, "magnetic_order": "ferromagnetic", "kind_of_order_is_decided_in_this_method": false}, "notes_on_the_results": {"notes": ["Those differ slightly, which adds to the error of any difference between the runs, and can by itself fail a check.", "The plasma frequency is 0.57 eV along a, 0.38 along b and 0.06 normal to the ab plane, with a root mean square of 0.40.", "The resistivity times λ is 196 × 10⁻¹⁶ Ω m² along a, 436 along b and 10000 normal to the ab plane, with a harmonic mean of 400. A product of over 999 isn't given as a value, since it is only rough, and the k-mesh's noise can make it far too low.", "The mean plasma frequency is 0.40 eV for the majority spin and 0.00 eV for the minority spin, which add in squares. In these sums the two spins have 0.17 and 0.00 states per eV and atom. With one relaxation time, the current's spin polarisation is 100%, in favour of the majority spin.", "A plasma frequency under 0.2 eV may be mostly the k-mesh's noise.", "In this method it has few carriers, whose number rests on a slight overlap of the bands, so these figures are only rough.", "The remaining notes are on the crystal's structure and ground state.", "The ground state's moments on uranium are the spins alone, without the orbital moments that spin–orbit coupling brings. The real moments on uranium, and their order, may be quite different, and in many such metals they vanish.", "The magnetic order is undecided, since the states that were compared may fill their orbitals differently.", "The gap depends on the magnetic order: on the k-points of the final runs in r²SCAN+rVV10, an order with opposed spins at +10.7 meV per U has a gap of about 0.4 eV, where the given order has none.", "Spin–orbit coupling takes the ground state's density of states at the Fermi level from 0.21 to 0.39 per eV per atom."]}, "run_times": {"this_property": ["r²SCAN+rVV10 single point with band energies, 10 runs (12 atoms, 245 k-points, spin-polarised): from 1.7 min (bands at 55 k-points) to 3.5 min (bands at 500 k-points) on 16 vCPUs (Intel Xeon), summing to 28 min.", "r²SCAN+rVV10 single point with band energies, 8 runs (12 atoms, 245 k-points, spin-polarised): from 2.1 min (bands at 138 k-points) to 12 min (bands at 500 k-points) on 16 vCPUs, summing to 49 min.", "BoltzTraP2, band interpolation and Boltzmann transport, 4 runs (12 atoms, 4 bands): from 2 s (55 irreducible k-points) to 5 s (999 irreducible k-points) on 4 vCPUs (AMD EPYC), summing to 11 s.", "Together these used 20 vCPU-hours."]}}